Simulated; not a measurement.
{"step": "H in a bond of the channel → H on the interface's O, in a cell of charge +1", "site": "one of the stack's own O atoms", "place": "1.0 Å into the amorphous SiO₂ from interface 1, the Si face, (0001), of 4H-SiC under nitrided SiO₂", "stack": "nitrided SiO₂ on the polar faces of 4H-SiC", "series": ["a proton that crosses the interface in a stack of nitrided SiO₂ on the polar faces of 4H-SiC"], "model": "The clean cell has 283 atoms and is 11.1 × 11.1 Å in the plane. It repeats 15 Å of 4H-SiC and 12 Å of amorphous SiO₂, with no vacuum. In the plane the 4H-SiC has r²SCAN's lattice constant (a = 3.078 Å). The film is one small, fully bonded network of about 2.3 g/cm³, which stands in for the glass. It has five N atoms near interface 1, but its band edges and permittivity are taken as the pure oxide's. Interface 1 has six Si–O and five Si–N bonds to the film, with one C adatom on three Si. Interface 2 has three C–Si and three C–O bonds to the film, with eight threefold N atoms in place of C. The cell is one of 48 networks that were annealed by switching bonds under a model of springs, with three H atoms on chosen sorts of site. The learned potential PET-MAD relaxed the lowest, and r²SCAN chose among eight for a low energy, a clean gap, a small field in the channel and a usual density. The cell was aged until 47 anneals and pushes with PET-MAD proposed nothing that r²SCAN put 0.01 eV lower. r²SCAN then relaxed its atoms and its period. A real interface has many local structures, and this is only one.", "method": "Plane-wave PAW DFT in our DFT code, with waves that fade out about a cutoff of 510 eV and end at 561, the one k-point (¼, ¼, ¼) and 0.01 eV of Gaussian smearing. A model of springs sketched routes for this step, with its possible partners and the sides from which they meet. A learned potential followed those, and proposed 2 routes. The meta-GGA r²SCAN took a single point at each one's top, and relaxed the ends of each, with all atoms free in a fixed lattice. It ran a climbing-image nudged elastic band of five inner images on 2 of them, and the one with about the lowest top is given, with a preference for the named bonds and for low ends. The screened hybrid HSE06 then relaxed that route's ends and band again. The values in the double range-separated hybrid HISS are single points on HSE06's structures. A charge's periodic images are removed by this study's own solution of Komsa and Pasquarello's model for layered dielectrics. A band edge is the bulk's in the same functional, lined up by the potential in its layer. Every functional's start, top and end were solved with a search for lower electronic states. This is one step at one site of one model, and another mechanism can be lower. The energies have no vibrations, tunnelling or temperature.", "known_errors": "Against 10 measured activation energies of H₂'s reaction with dangling bonds and of the H's loss, with zero-point terms, HSE06 was 0.35 eV off on average (16% of their size). That missed our marks, but beat predicting no change between like cases. The others' mean misses were: HISS 0.36 eV (17%), r²SCAN 0.39 eV (18%). At the Si and Ge of a channel, its barriers counted from H₂ in the gas were on average 0.33 eV too low (21%), and its energies to free an H atom 0.48 eV too high (18%). Some of the measured barriers count from H₂ dissolved in the oxide, which could move that first error by 0.1 eV (6%) either way. Those are all in Si, SiGe, SiC or SiO₂, and no other material's, passivant's or step's energy was checked. In 162 cases drawn at random, a wider search from another seed found a top over 0.1 eV lower in r²SCAN for 11, by up to 1.05 eV (65% of its barrier). In 124 cases, VASP's r²SCAN barrier on the same structures differed by 0.01 eV on average (0.9%).", "conventions": "The reaction energy is the end's less the start's. Each is this route's own local minimum, with the reactants or the products side by side, and their lowest form can lie well under it. Atoms keep their numbers in the clean stack, but for added ones and the site's own H, which follow those, and z runs across the layers. Each near atom is given in one periodic image, so a bond may cross the cell's edge. An IAO charge is an atom's charge in our DFT code's intrinsic atomic orbitals. This thin cell's gap is wider than the bulk's, so it can hold a carrier on atoms that it would leave in a thick layer.", "bonds_in_HSE06": {"broken": ["C154–H284", "Si168–H284"], "formed": ["C154–Si168", "O237–H284"]}, "barrier_eV": {"HSE06": 0.68, "HISS": 0.81, "r²SCAN": 0.74}, "reverse_barrier_eV": {"HSE06": 1.56, "HISS": 1.67, "r²SCAN": 1.52}, "reaction_energy_eV": {"HSE06": -0.88, "HISS": -0.86, "r²SCAN": -0.77}, "agreement_of_the_functionals": {"spread_of_the_barrier": "0.13 eV, or 19% of HSE06's barrier", "all_give_the_reaction_energy_one_sign": true}, "paths": {"HSE06": {"distance_along_it_angstrom": [0.0, 0.55, 1.11, 2.02, 3.0, 3.96, 4.92], "uncorrected_energy_eV": [0.0, 0.13, 0.67, -0.41, -0.79, -0.87, -0.91], "lengths_angstrom": {"C154–Si168": [2.37, 2.07, 1.97, 1.94, 1.94, 1.94, 1.94], "C154–H284": [1.13, 1.12, 1.39, 2.36, 3.13, 3.64, 3.72], "Si167–H284": [2.26, 1.98, 1.77, 2.15, 2.36, 2.42, 2.29], "Si168–H284": [1.74, 1.94, 2.27, 2.65, 3.33, 4.12, 4.6], "O237–H284": [2.47, 2.0, 1.3, 0.98, 0.97, 0.97, 0.99]}}, "r²SCAN": {"distance_along_it_angstrom": [0.0, 0.56, 1.2, 2.21, 3.13, 4.08, 4.96], "uncorrected_energy_eV": [0.0, 0.13, 0.73, -0.39, -0.69, -0.77, -0.81], "lengths_angstrom": {"C154–Si168": [2.45, 2.11, 1.97, 1.94, 1.94, 1.94, 1.94], "C154–H284": [1.14, 1.13, 1.41, 2.47, 3.18, 3.66, 3.72], "Si167–H284": [2.27, 2.01, 1.77, 2.18, 2.38, 2.42, 2.3], "Si168–H284": [1.72, 1.88, 2.27, 2.7, 3.38, 4.16, 4.59], "O237–H284": [2.52, 2.07, 1.3, 0.98, 0.97, 0.97, 0.99]}}}, "hydrogen's_vibrations_in_r²SCAN": {"moving_atoms_with_all_others_held": ["H284"], "harmonic_modes_per_cm": {"start": [582, 1219, 2464], "top": ["1298i", 980, 1543], "end": [670, 1216, 3201]}, "zero_point_energy_to_add_eV": {"barrier": {"H": -0.108, "D": -0.076}, "reverse_barrier": {"H": -0.159, "D": -0.112}, "reaction_energy": {"H": 0.051, "D": 0.036}}}, "rates": {"about": "Estimates as (kT/h) exp(−barrier/kT), with any zero-point term above, and with no entropy or tunnelling. They are for atoms that already lie as at that end, so the supply of a reactant isn't in them. A barrier under 0.15 eV has none, nor has a path with no top between its ends, or an end that is held or that lies over a dip. The isotope ratio is from the harmonic partition functions of the modes above. An error of 0.1 eV is a factor of 18 at 125 °C, and of 6 at 400 °C.", "forward at 125 °C": {"log10_per_second": {"HSE06": 5.7, "HISS": 4.0, "r²SCAN": 4.9}, "spread_in_decades": 1.7, "rate_over_that_with_D_for_every_moving_H": 2.7}, "forward at 400 °C": {"log10_per_second": {"HSE06": 8.9, "HISS": 7.9, "r²SCAN": 8.4}, "spread_in_decades": 1.0, "rate_over_that_with_D_for_every_moving_H": 1.9}, "reverse at 125 °C": {"log10_per_second": {"HSE06": -4.8, "HISS": -6.2, "r²SCAN": -4.3}, "spread_in_decades": 1.9, "rate_over_that_with_D_for_every_moving_H": 4.2}, "reverse at 400 °C": {"log10_per_second": {"HSE06": 2.7, "HISS": 1.8, "r²SCAN": 3.0}, "spread_in_decades": 1.2, "rate_over_that_with_D_for_every_moving_H": 2.4}}, "electrons_in_HSE06": {"gap of 4H-SiC, eV": 3.13, "start": {"iao_charges": {"H284": 0.18, "C154": -0.95, "Si167": 1.29, "O237": -0.9}, "localised orbitals over the valence edge of 4H-SiC": [{"eV": 2.94, "spin": "both", "filling": 0.0, "largest_shares": {"Si168": 0.17, "H284": 0.14, "C154": 0.11, "C181": 0.07}}]}, "top": {"iao_charges": {"H284": 0.35, "C154": -1.07, "Si167": 1.28, "O237": -0.82}}, "end": {"iao_charges": {"H284": 0.41, "C154": -1.05, "Si167": 1.22, "O237": -0.73}}}, "ends_in_HSE06": {"start": [{"atom": "H284", "bonds_angstrom": {"C154": 1.133, "Si168": 1.736}, "bond_angles_degrees": [109.3]}, {"atom": "C154", "bonds_angstrom": {"H284": 1.133, "Si167": 1.891, "Si170": 1.941, "Si139": 1.942}, "bond_angles_degrees": [84.0, 93.4, 110.8, 111.8, 112.2, 141.2]}, {"atom": "Si167", "bonds_angstrom": {"O237": 1.646, "C162": 1.85, "C151": 1.87, "C154": 1.891}, "bond_angles_degrees": [101.5, 107.6, 108.2, 108.6, 113.0, 117.1]}, {"atom": "O237", "bonds_angstrom": {"Si167": 1.646, "Si220": 1.647}, "bond_angles_degrees": [125.4]}], "end": [{"atom": "H284", "bonds_angstrom": {"O237": 0.99}}, {"atom": "C154", "bonds_angstrom": {"Si167": 1.836, "Si170": 1.909, "Si168": 1.936, "Si139": 1.947}, "bond_angles_degrees": [105.2, 105.3, 107.4, 109.3, 110.9, 117.8]}, {"atom": "Si167", "bonds_angstrom": {"O237": 1.811, "C154": 1.836, "C151": 1.848, "C162": 1.852}, "bond_angles_degrees": [98.3, 104.3, 111.5, 113.2, 113.5, 115.1]}, {"atom": "O237", "bonds_angstrom": {"H284": 0.99, "Si220": 1.782, "Si167": 1.811}, "bond_angles_degrees": [105.6, 107.3, 121.7]}]}, "near_atoms_in_HSE06_angstrom": {"start": {"H284": [-0.16, 0.77, -0.49], "O237": [0.06, -1.31, 0.83], "C154": [0.22, 0.25, -1.43], "Si167": [-0.23, -1.47, -0.78], "Si170": [1.96, 0.83, -0.8], "N187": [1.8, 0.82, 0.94], "Si168": [-1.6, 1.65, -0.87], "Si220": [1.49, -0.82, 1.5], "C151": [-1.99, -1.85, -1.3], "C181": [-2.94, 1.06, 0.39], "C162": [1.0, -2.69, -1.45], "Si139": [0.11, 0.35, -3.36], "N188": [2.72, -1.87, 0.88], "O225": [1.33, -0.76, 3.1], "C157": [3.14, -0.42, -1.5], "Si169": [2.69, -2.13, -0.85], "C155": [-0.78, 3.25, -1.37], "C152": [-2.9, 1.06, -1.94], "C125": [1.4, -0.9, -3.95], "Si136": [-2.0, -1.88, -3.3], "Si147": [0.98, -2.65, -3.34], "O255": [0.32, -4.43, 0.75], "Si172": [-2.45, -3.62, -0.73], "C127": [0.56, 2.06, -3.94], "Si174": [0.53, -4.41, -0.87], "N185": [-2.42, -3.93, 1.01], "Si195": [-1.03, -4.92, 1.5]}, "top, those over 0.1 Å from the start": {"H284": [0.0, 0.0, 0.0], "O237": [0.06, -1.07, 0.74], "C154": [0.09, 0.34, -1.35], "Si167": [-0.27, -1.49, -0.91], "Si168": [-1.43, 1.5, -0.92]}, "end, those over 0.1 Å from the start": {"H284": [0.06, -2.39, 1.12], "O237": [0.09, -1.44, 0.86], "C154": [0.1, 0.34, -1.41], "Si167": [-0.26, -1.39, -0.91], "Si170": [1.84, 0.86, -0.82], "Si168": [-1.39, 1.47, -0.91], "Si220": [1.6, -0.76, 1.53], "O255": [0.24, -4.23, 0.75]}}, "other_routes_in_r²SCAN": ["Its top lies 0.00 eV over the given one's."], "run_times": ["r²SCAN relaxation in our DFT code (283 atoms): 42 s on 16 vCPUs (AMD EPYC).", "r²SCAN single point with a search for lower states in our DFT code, 4 runs (283 to 284 atoms): 96 to 166 s each on 16 vCPUs (AMD EPYC, Intel Xeon).", "sketches of the reaction's routes from a model of springs: 4 s on 2 vCPUs (Intel Xeon).", "searches for saddles and their ends with a learned potential, and not DFT (284 atoms): 34 s on one shared H100.", "r²SCAN single point in our DFT code, 2 runs (284 atoms): 60 to 87 s each on 16 vCPUs (Intel Xeon, Intel Xeon 6975P-C).", "r²SCAN relaxation of a reaction's end in our DFT code, 4 runs (284 atoms): 62 to 92 s each on 16 vCPUs (AMD EPYC, Intel Xeon, Intel Xeon 6975P-C).", "r²SCAN elastic band in our DFT code, 2 runs (284 atoms): 1,332 to 1,599 s each on 16 vCPUs (AMD EPYC 9755, Intel Xeon).", "HSE06 relaxation in our DFT code (283 atoms): 272 s on 16 vCPUs (AMD EPYC).", "HSE06 single point with a search for lower states in our DFT code (283 atoms): 34 s on one H100.", "HSE06 relaxation of a reaction's end in our DFT code, 2 runs (284 atoms): 180 to 274 s each on 16 vCPUs (AMD EPYC).", "HSE06 elastic band in our DFT code (284 atoms): 2,282 s on 32 vCPUs (Intel Xeon).", "HSE06 single point with a search for lower states in our DFT code, 3 runs (284 atoms): 561 to 1,762 s each on 32 vCPUs (AMD EPYC, Intel Xeon).", "HISS single point with a search for lower states in our DFT code, 3 runs (284 atoms): 654 to 1,699 s each on 32 vCPUs (Intel Xeon).", "HISS single point with a search for lower states in our DFT code (283 atoms): 56 s on one H200.", "r²SCAN displacements of hydrogen in our DFT code, 3 runs (284 atoms): 142 to 232 s each on 16 vCPUs (AMD EPYC, Intel Xeon 6975P-C)."]}